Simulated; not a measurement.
{"formula": "PrAlO3", "space_group": "R-3c", "property": "the elastic constants, and the bulk, shear and Young's moduli", "method": {"name": "small strains, starting from the crystal as relaxed in r²SCAN+rVV10", "program": "our DFT code", "run_in": "r²SCAN+rVV10", "as_run": ["Our DFT code strained the relaxed crystal, in r²SCAN+rVV10."], "in_general": "The cell is strained slightly along each independent direction, its atoms are relaxed, and the elastic constants are read from the stresses, in the ground state's own method and magnetic order. The moduli are Hill's means for a dense polycrystal at 0 K. They say how a perfect crystal gives at first, and nothing of when it yields or breaks. Our DFT code, VASP or ABINIT gives the forces and stresses, and our own scripts fit the constants to them. Outside our DFT code they also relax the atoms, and they correct VASP's stress for its cutoff.", "caveats": ["Our PAW files hold the 4f electrons of Pr in the core, as those of a trivalent ion, so its 4f moments and levels are left out unless a method treats that shell by name."]}, "notes": ["Our DFT code strained the relaxed crystal, in r²SCAN+rVV10."], "structure": {"cell": {"a": 5.339, "c": 12.963}, "sites": [["Pr", "6a", 0, 0, 0.25], ["Al", "6b", 0, 0, 0], ["O", "18e", 0.4598, 0, 0.25]], "relaxed_in": "r²SCAN+rVV10", "starting_structure": "a calculated one from the Materials Project"}, "values": {"bulk_modulus_in_GPa": 210, "shear_modulus_in_GPa": 125, "Young's_modulus_in_GPa": 312}, "notes_on_the_results": {"notes": ["Elastic constants in GPa (atoms relaxed under strains of about 1%, x along a and y in the plane of a and b): C₁₁ = 375, C₁₂ = 144, C₁₃ = 104, C₃₃ = 440, C₄₄ = 132, C₁₄ = 41.5.", "A polycrystal, by Hill's mean: bulk modulus 210 GPa, shear modulus 125 GPa, Young's modulus 312 GPa, Poisson's ratio 0.25."]}, "run_times": {"this_calculation": ["Our DFT code, r²SCAN+rVV10 relaxation in a fixed cell for the elastic constants, 5 runs (10 atoms, 6×6×6 k-mesh): from 3 s (1 step) to 30 s (13 steps) on 16 vCPUs (AMD EPYC), summing to 85 s."]}}